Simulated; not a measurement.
{"material": "amorphous Ga₀.₇Zr₀.₃O₁.₄₁N₀.₁₆ on GaN", "family": "amorphous insulators on GaN and silicon carbide", "design": {"channel": "GaN", "host": "Ga", "guest": "Zr", "share": 0.3, "nitrogen": 0.1}, "what": "one periodic stack of amorphous Ga₀.₇Zr₀.₃O₁.₄₁N₀.₁₆ and GaN(0001), with two interfaces", "formula": "Ga152Zr14H18N128O73", "method": "Quenched from the melt with the learned potential PET-MAD, and partly relaxed in r²SCAN with the channel's inner planes held. The barriers use this stack's line-up, HSE06 edges for the channel, and dielectric-dependent PBE0 edges for the vibrating glass. The channel is two mirrored halves, whose backs are capped with hydrogen and face each other across a gap.", "check_against_measurements": {"summary": "Barriers for holes were compared with 18 photoemission values from three groups, mostly of simple oxides on GaN. A change of insulator within one group's values was 0.63 eV off, against 1.03 eV for predicting no change, but among the metal oxides alone it was hardly better than predicting no change. Barriers for electrons failed the same check (1.6 eV off, no better than no change), and oxynitrides, the interface's own dipole and the other properties are unchecked.", "properties": {"barrier for holes": {"bar": "missed, with an error in a change of 0.63 eV, where 0.5 was allowed and predicting no change gives 1.03", "least_change_taken_as_resolved": "0.65 eV"}}, "failed": {"barrier for electrons": "an error in a change of 1.63 eV, against a bar of 0.50 and 1.60 for predicting no change"}}, "known_limit": "Against 12 measured cases on GaN and SiC, ten of this method's conduction edges were within about 0.8 eV, as often high as low. MgO's was about 3 eV too low, and that of an oxide of Al and Ti 1.5 eV too high. So a change in the barrier for electrons between insulators was no better than predicting none.", "caveats": ["By our own rule, a cell is partly crystallised if its cations' strongest Bragg peak is over half a perfect crystal's. Glassy ones have 0.15 to 0.4 of it, and some lie between.", "The hybrid's gaps of these glasses can miss those of real films by about 2 eV either way. Silica's is 9.9 eV against a measured 8.9 (Afanas'ev and Stesmans, 2000), and MgO's barriers on GaN are 2.3 eV for holes and 0.1 for electrons, against a measured 1.2 and 2.8 (Supardan and colleagues, 2019)."], "against_photoemission": "This very pair wasn't compared. In the check's Ga₂O₃ on GaN, the insulator's conduction edge over the channel's valence edge is 0.38 eV below one group's measured value, and the barrier for holes is within 0.1 eV of one group's measured value. Nitrogen moves the valence edge, and this design may miss by another amount.", "quench_ps": 14.1, "partly_crystallised": false, "strongest_bragg_peak_of_the_cations": 0.202, "barriers_ev": {"electrons": 0.844, "holes": 0.697}, "r2scan_gap_at_one_k_point_ev": 1.985, "largest_force_left_ev_angstrom": 0.052, "structure_from_learned_potential": {"lattice_angstrom": [[9.567, 5.524, 0.0], [-9.567, 5.524, 0.0], [0.0, 0.0, 46.381]], "sites_fractional": [["Ga", 0.9926, 0.491, 0.6032], ["Ga", 0.1618, 0.8252, 0.6033], ["Ga", 0.0019, 0.9985, 0.6071], ["Ga", 0.1653, 0.3295, 0.6028], ["Ga", 0.3258, 0.6628, 0.6055], ["Ga", 0.3334, 0.1654, 0.604], ["Ga", 0.4955, 0.4986, 0.6058], ["Ga", 0.6608, 0.8304, 0.607], ["Ga", 0.4969, 0.9999, 0.6054], ["Ga", 0.6666, 0.3346, 0.6036], ["Ga", 0.8308, 0.6691, 0.6068], ["Ga", 0.8278, 0.1577, 0.6026], ["N", 0.161, 0.6587, 0.5899], ["N", 0.3294, 0.9959, 0.5913], ["N", 0.1652, 0.1629, 0.5909], ["N", 0.3307, 0.4989, 0.591], ["N", 0.4955, 0.8322, 0.592], ["N", 0.4984, 0.3342, 0.5911], ["N", 0.6631, 0.6646, 0.5923], ["N", 0.8317, 0.9898, 0.5915], ["N", 0.6622, 0.1643, 0.5907], ["N", 0.8325, 0.5045, 0.5911], ["N", 0.9969, 0.8319, 0.5916], ["N", 0.997, 0.3265, 0.5899], ["Ga", 0.1665, 0.6656, 0.5485], ["Ga", 0.3332, 0.9994, 0.549], ["Ga", 0.1659, 0.1654, 0.5489], ["Ga", 0.3336, 0.5005, 0.5489], ["Ga", 0.4998, 0.8332, 0.5496], ["Ga", 0.4998, 0.3341, 0.549], ["Ga", 0.6666, 0.6666, 0.5498], ["Ga", 0.8333, 0.9974, 0.5494], ["Ga", 0.6657, 0.1661, 0.5487], ["Ga", 0.8337, 0.5017, 0.549], ["Ga", 0.9989, 0.8332, 0.5494], ["Ga", 0.9999, 0.3327, 0.5483], ["N", 0.0, 0.5, 0.5351], ["N", 0.1667, 0.8333, 0.5351], ["N", 0.0, 0.0, 0.5351], ["N", 0.1667, 0.3333, 0.5351], ["N", 0.3333, 0.6667, 0.5351], ["N", 0.3333, 0.1667, 0.5351], ["N", 0.5, 0.5, 0.5351], ["N", 0.6667, 0.8333, 0.5351], ["N", 0.5, 0.0, 0.5351], ["N", 0.6667, 0.3333, 0.5351], ["N", 0.8333, 0.6667, 0.5351], ["N", 0.8333, 0.1667, 0.5351], ["Ga", 0.0, 0.5, 0.4929], ["Ga", 0.1667, 0.8333, 0.4929], ["Ga", 0.0, 0.0, 0.4929], ["Ga", 0.1667, 0.3333, 0.4929], ["Ga", 0.3333, 0.6667, 0.4929], ["Ga", 0.3333, 0.1667, 0.4929], ["Ga", 0.5, 0.5, 0.4929], ["Ga", 0.6667, 0.8333, 0.4929], ["Ga", 0.5, 0.0, 0.4929], ["Ga", 0.6667, 0.3333, 0.4929], ["Ga", 0.8333, 0.6667, 0.4929], ["Ga", 0.8333, 0.1667, 0.4929], ["N", 0.1667, 0.6667, 0.4791], ["N", 0.3333, 1.0, 0.4791], ["N", 0.1667, 0.1667, 0.4791], ["N", 0.3333, 0.5, 0.4791], ["N", 0.5, 0.8333, 0.4791], ["N", 0.5, 0.3333, 0.4791], ["N", 0.6667, 0.6667, 0.4791], ["N", 0.8333, 1.0, 0.4791], ["N", 0.6667, 0.1667, 0.4791], ["N", 0.8333, 0.5, 0.4791], ["N", 0.0, 0.8333, 0.4791], ["N", 1.0, 0.3333, 0.4791], ["Ga", 0.1667, 0.6667, 0.4369], ["Ga", 0.3333, 1.0, 0.4369], ["Ga", 0.1667, 0.1667, 0.4369], ["Ga", 0.3333, 0.5, 0.4369], ["Ga", 0.5, 0.8333, 0.4369], ["Ga", 0.5, 0.3333, 0.4369], ["Ga", 0.6667, 0.6667, 0.4369], ["Ga", 0.8333, 1.0, 0.4369], ["Ga", 0.6667, 0.1667, 0.4369], ["Ga", 0.8333, 0.5, 0.4369], ["Ga", 0.0, 0.8333, 0.4369], ["Ga", 1.0, 0.3333, 0.4369], ["N", 0.0, 0.5, 0.4231], ["N", 0.1667, 0.8333, 0.4231], ["N", 0.0, 0.0, 0.4231], ["N", 0.1667, 0.3333, 0.4231], ["N", 0.3333, 0.6667, 0.4231], ["N", 0.3333, 0.1667, 0.4231], ["N", 0.5, 0.5, 0.4231], ["N", 0.6667, 0.8333, 0.4231], ["N", 0.5, 0.0, 0.4231], ["N", 0.6667, 0.3333, 0.4231], ["N", 0.8333, 0.6667, 0.4231], ["N", 0.8333, 0.1667, 0.4231], ["Ga", 0.0, 0.5, 0.381], ["Ga", 0.1667, 0.8333, 0.381], ["Ga", 0.0, 0.0, 0.381], ["Ga", 0.1667, 0.3333, 0.381], ["Ga", 0.3333, 0.6667, 0.381], ["Ga", 0.3333, 0.1667, 0.381], ["Ga", 0.5, 0.5, 0.381], ["Ga", 0.6667, 0.8333, 0.381], ["Ga", 0.5, 0.0, 0.381], ["Ga", 0.6667, 0.3333, 0.381], ["Ga", 0.8333, 0.6667, 0.381], ["Ga", 0.8333, 0.1667, 0.381], ["N", 0.1667, 0.6667, 0.3672], ["N", 0.3333, 1.0, 0.3672], ["N", 0.1667, 0.1667, 0.3672], ["N", 0.3333, 0.5, 0.3672], ["N", 0.5, 0.8333, 0.3672], ["N", 0.5, 0.3333, 0.3672], ["N", 0.6667, 0.6667, 0.3672], ["N", 0.8333, 1.0, 0.3672], ["N", 0.6667, 0.1667, 0.3672], ["N", 0.8333, 0.5, 0.3672], ["N", 0.0, 0.8333, 0.3672], ["N", 1.0, 0.3333, 0.3672], ["H", 0.3333, 1.0, 0.3452], ["H", 0.1667, 0.1667, 0.3452], ["H", 0.3333, 0.5, 0.3452], ["H", 0.5, 0.8333, 0.3452], ["H", 0.6667, 0.6667, 0.3452], ["H", 0.6667, 0.1667, 0.3452], ["H", 0.8333, 0.5, 0.3452], ["H", 0.0, 0.8333, 0.3452], ["H", 1.0, 0.3333, 0.3452], ["Ga", 0.0047, 0.5006, 0.9977], ["Ga", 0.1644, 0.8356, 0.0017], ["Ga", 0.996, 0.9986, 0.0005], ["Ga", 0.1706, 0.3345, 0.9985], ["Ga", 0.3348, 0.6773, 0.9977], ["Ga", 0.3303, 0.1696, 0.0057], ["Ga", 0.4947, 0.5082, 0.9992], ["Ga", 0.6675, 0.8362, 0.0009], ["Ga", 0.5066, 0.0091, 0.0013], ["Ga", 0.671, 0.3371, 0.0005], ["Ga", 0.8335, 0.667, 0.0004], ["Ga", 0.8352, 0.1687, 0.9997], ["N", 0.1679, 0.6708, 0.0134], ["N", 0.3339, 0.0033, 0.0144], ["N", 0.1617, 0.1631, 0.0149], ["N", 0.3306, 0.5083, 0.0135], ["N", 0.5012, 0.8388, 0.0138], ["N", 0.4999, 0.339, 0.012], ["N", 0.6666, 0.6669, 0.0136], ["N", 0.8334, 0.0004, 0.0147], ["N", 0.6696, 0.1734, 0.015], ["N", 0.8375, 0.5024, 0.0134], ["N", 0.9978, 0.8336, 0.0142], ["N", 0.0047, 0.3346, 0.0131], ["Ga", 0.167, 0.6661, 0.0555], ["Ga", 0.3335, 0.9993, 0.0568], ["Ga", 0.1644, 0.1662, 0.0568], ["Ga", 0.3324, 0.5013, 0.0554], ["Ga", 0.4996, 0.833, 0.0558], ["Ga", 0.5017, 0.3357, 0.0561], ["Ga", 0.6669, 0.6668, 0.0558], ["Ga", 0.8332, 0.0003, 0.0562], ["Ga", 0.6678, 0.1675, 0.0564], ["Ga", 0.8351, 0.5006, 0.0556], ["Ga", 0.9994, 0.8334, 0.0562], ["Ga", 0.0008, 0.3337, 0.0551], ["N", 0.0, 0.5, 0.0698], ["N", 0.1667, 0.8333, 0.0698], ["N", 0.0, 0.0, 0.0698], ["N", 0.1667, 0.3333, 0.0698], ["N", 0.3333, 0.6667, 0.0698], ["N", 0.3333, 0.1667, 0.0698], ["N", 0.5, 0.5, 0.0698], ["N", 0.6667, 0.8333, 0.0698], ["N", 0.5, 0.0, 0.0698], ["N", 0.6667, 0.3333, 0.0698], ["N", 0.8333, 0.6667, 0.0698], ["N", 0.8333, 0.1667, 0.0698], ["Ga", 0.0, 0.5, 0.112], ["Ga", 0.1667, 0.8333, 0.112], ["Ga", 0.0, 0.0, 0.112], ["Ga", 0.1667, 0.3333, 0.112], ["Ga", 0.3333, 0.6667, 0.112], ["Ga", 0.3333, 0.1667, 0.112], ["Ga", 0.5, 0.5, 0.112], ["Ga", 0.6667, 0.8333, 0.112], ["Ga", 0.5, 0.0, 0.112], ["Ga", 0.6667, 0.3333, 0.112], ["Ga", 0.8333, 0.6667, 0.112], ["Ga", 0.8333, 0.1667, 0.112], ["N", 0.1667, 0.6667, 0.1258], ["N", 0.3333, 1.0, 0.1258], ["N", 0.1667, 0.1667, 0.1258], ["N", 0.3333, 0.5, 0.1258], ["N", 0.5, 0.8333, 0.1258], ["N", 0.5, 0.3333, 0.1258], ["N", 0.6667, 0.6667, 0.1258], ["N", 0.8333, 1.0, 0.1258], ["N", 0.6667, 0.1667, 0.1258], ["N", 0.8333, 0.5, 0.1258], ["N", 0.0, 0.8333, 0.1258], ["N", 1.0, 0.3333, 0.1258], ["Ga", 0.1667, 0.6667, 0.168], ["Ga", 0.3333, 1.0, 0.168], ["Ga", 0.1667, 0.1667, 0.168], ["Ga", 0.3333, 0.5, 0.168], ["Ga", 0.5, 0.8333, 0.168], ["Ga", 0.5, 0.3333, 0.168], ["Ga", 0.6667, 0.6667, 0.168], ["Ga", 0.8333, 1.0, 0.168], ["Ga", 0.6667, 0.1667, 0.168], ["Ga", 0.8333, 0.5, 0.168], ["Ga", 0.0, 0.8333, 0.168], ["Ga", 1.0, 0.3333, 0.168], ["N", 0.0, 0.5, 0.1818], ["N", 0.1667, 0.8333, 0.1818], ["N", 0.0, 0.0, 0.1818], ["N", 0.1667, 0.3333, 0.1818], ["N", 0.3333, 0.6667, 0.1818], ["N", 0.3333, 0.1667, 0.1818], ["N", 0.5, 0.5, 0.1818], ["N", 0.6667, 0.8333, 0.1818], ["N", 0.5, 0.0, 0.1818], ["N", 0.6667, 0.3333, 0.1818], ["N", 0.8333, 0.6667, 0.1818], ["N", 0.8333, 0.1667, 0.1818], ["Ga", 0.0, 0.5, 0.224], ["Ga", 0.1667, 0.8333, 0.224], ["Ga", 0.0, 0.0, 0.224], ["Ga", 0.1667, 0.3333, 0.224], ["Ga", 0.3333, 0.6667, 0.224], ["Ga", 0.3333, 0.1667, 0.224], ["Ga", 0.5, 0.5, 0.224], ["Ga", 0.6667, 0.8333, 0.224], ["Ga", 0.5, 0.0, 0.224], ["Ga", 0.6667, 0.3333, 0.224], ["Ga", 0.8333, 0.6667, 0.224], ["Ga", 0.8333, 0.1667, 0.224], ["N", 0.1667, 0.6667, 0.2378], ["N", 0.3333, 1.0, 0.2378], ["N", 0.1667, 0.1667, 0.2378], ["N", 0.3333, 0.5, 0.2378], ["N", 0.5, 0.8333, 0.2378], ["N", 0.5, 0.3333, 0.2378], ["N", 0.6667, 0.6667, 0.2378], ["N", 0.8333, 1.0, 0.2378], ["N", 0.6667, 0.1667, 0.2378], ["N", 0.8333, 0.5, 0.2378], ["N", 0.0, 0.8333, 0.2378], ["N", 1.0, 0.3333, 0.2378], ["H", 0.3333, 1.0, 0.2598], ["H", 0.1667, 0.1667, 0.2598], ["H", 0.3333, 0.5, 0.2598], ["H", 0.5, 0.8333, 0.2598], ["H", 0.6667, 0.6667, 0.2598], ["H", 0.6667, 0.1667, 0.2598], ["H", 0.8333, 0.5, 0.2598], ["H", 0.0, 0.8333, 0.2598], ["H", 1.0, 0.3333, 0.2598], ["Ga", 0.1219, 0.2518, 0.8397], ["O", 0.0738, 0.6889, 0.757], ["O", 0.4379, 0.812, 0.7001], ["Ga", 0.7377, 0.4965, 0.9383], ["O", 0.2456, 0.9655, 0.6862], ["O", 0.0314, 0.1881, 0.6941], ["O", 0.643, 0.506, 0.6901], ["O", 0.83, 0.1328, 0.6407], ["O", 0.7881, 0.7439, 0.8653], ["Zr", 0.1646, 0.3493, 0.7199], ["O", 0.5273, 0.6596, 0.9023], ["O", 0.4972, 0.3077, 0.8079], ["Zr", 0.3972, 0.9805, 0.7734], ["Ga", 0.2013, 0.0497, 0.7165], ["Zr", 0.3968, 0.3786, 0.7789], ["Ga", 0.3149, 0.8127, 0.8792], ["O", 0.2878, 0.1656, 0.9226], ["N", 0.993, 0.6239, 0.689], ["N", 0.5376, 0.4055, 0.7477], ["Ga", 0.5169, 0.0961, 0.8482], ["Ga", 0.1992, 0.6329, 0.7727], ["Zr", 0.239, 0.0486, 0.8889], ["Zr", 0.8094, 0.8845, 0.7308], ["O", 0.021, 0.3427, 0.8501], ["O", 0.0963, 0.0998, 0.8648], ["O", 0.69, 0.3402, 0.9602], ["Zr", 0.9544, 0.2727, 0.6673], ["O", 0.7001, 0.2464, 0.841], ["O", 0.48, 0.9889, 0.6466], ["O", 0.6148, 0.6912, 0.8124], ["O", 0.5654, 0.1056, 0.7509], ["O", 0.235, 0.0005, 0.7521], ["O", 0.9823, 0.4558, 0.6426], ["Ga", 0.3411, 0.8887, 0.9452], ["O", 0.033, 0.8628, 0.9038], ["O", 0.1806, 0.3219, 0.6439], ["O", 0.9852, 0.1652, 0.8107], ["Zr", 0.3523, 0.367, 0.9295], ["O", 0.4119, 0.1718, 0.8631], ["Ga", 0.4718, 0.8254, 0.6612], ["O", 0.3366, 0.9435, 0.9087], ["N", 0.7917, 0.964, 0.9054], ["O", 0.8247, 0.7015, 0.6482], ["N", 0.3487, 0.7188, 0.9553], ["N", 0.2783, 0.2351, 0.7021], ["O", 0.9656, 0.9884, 0.7628], ["O", 0.6566, 0.7464, 0.7017], ["Ga", 0.8479, 0.2131, 0.8266], ["O", 0.3982, 0.5572, 0.7675], ["Zr", 0.7715, 0.2117, 0.741], ["Ga", 0.48, 0.3524, 0.7088], ["Ga", 0.679, 0.1738, 0.9438], ["O", 0.2869, 0.6433, 0.8616], ["O", 0.2126, 0.2641, 0.7598], ["O", 0.004, 0.9098, 0.7099], ["O", 0.2475, 0.478, 0.9176], ["O", 0.1593, 0.5408, 0.8053], ["Ga", 0.5157, 0.7236, 0.7862], ["O", 0.3802, 0.5074, 0.7019], ["O", 0.4837, 0.5173, 0.646], ["N", 0.8122, 0.1428, 0.9607], ["Zr", 0.0354, 0.846, 0.7703], ["Ga", 0.1735, 0.5764, 0.9362], ["O", 0.4972, 0.0385, 0.9621], ["O", 0.7778, 0.0429, 0.7285], ["Ga", 0.8211, 0.9962, 0.9445], ["O", 0.1805, 0.5502, 0.7364], ["O", 0.8499, 0.6653, 0.9597], ["Ga", 0.3152, 0.4997, 0.6626], ["Zr", 0.4689, 0.6891, 0.7246], ["Ga", 0.997, 0.6747, 0.8882], ["Ga", 0.4356, 0.3378, 0.8465], ["O", 0.1489, 0.6753, 0.9061], ["O", 0.3503, 0.3844, 0.8793], ["O", 0.1677, 0.8582, 0.9615], ["O", 0.4841, 0.535, 0.9602], ["O", 0.7915, 0.0544, 0.8516], ["O", 0.6669, 0.1673, 0.9053], ["Zr", 0.7567, 0.4164, 0.6795], ["Ga", 0.3508, 0.5495, 0.8833], ["O", 0.2257, 0.8924, 0.8588], ["O", 0.1364, 0.456, 0.6851], ["O", 0.8218, 0.2817, 0.6958], ["O", 0.6868, 0.352, 0.6421], ["O", 0.1971, 0.8594, 0.7973], ["Zr", 0.8845, 0.9523, 0.8705], ["Ga", 0.0989, 0.7918, 0.8301], ["O", 0.8359, 0.7141, 0.7533], ["O", 0.7869, 0.2481, 0.7891], ["O", 0.5074, 0.9423, 0.8674], ["O", 0.0491, 0.0047, 0.647], ["Ga", 0.1924, 0.1745, 0.6637], ["O", 0.5461, 0.2345, 0.6926], ["Ga", 0.0985, 0.5333, 0.8416], ["O", 0.6288, 0.7981, 0.7547], ["Ga", 0.4195, 0.0926, 0.6689], ["O", 0.0224, 0.5014, 0.959], ["O", 0.3914, 0.7877, 0.773], ["O", 0.9885, 0.2778, 0.7482], ["Ga", 0.6665, 0.3067, 0.8049], ["O", 0.665, 0.8303, 0.9607], ["O", 0.8284, 0.4396, 0.7364], ["Ga", 0.0265, 0.1707, 0.7728], ["Ga", 0.6851, 0.0349, 0.8867], ["Zr", 0.0245, 0.8212, 0.6717], ["O", 0.5708, 0.4468, 0.9189], ["O", 0.1285, 0.7755, 0.6416], ["Ga", 0.6473, 0.6553, 0.6662], ["O", 0.7562, 0.5022, 0.7954], ["O", 0.6129, 0.4915, 0.8535], ["O", 0.822, 0.5771, 0.904], ["O", 0.3435, 0.1721, 0.6438], ["Ga", 0.7307, 0.5193, 0.7542], ["Ga", 0.5071, 0.6965, 0.9418], ["Ga", 0.6552, 0.5824, 0.889], ["O", 0.9514, 0.8151, 0.8133], ["Ga", 0.0201, 0.5707, 0.7255], ["O", 0.2938, 0.3358, 0.823], ["Ga", 0.0024, 0.8338, 0.9435], ["Ga", 0.1249, 0.6132, 0.6626], ["N", 0.3078, 0.6572, 0.6471], ["Zr", 0.7552, 0.6432, 0.8243], ["O", 0.9658, 0.966, 0.9604], ["O", 0.4815, 0.0523, 0.81], ["O", 0.6221, 0.8058, 0.6467], ["O", 0.2292, 0.3072, 0.9639], ["N", 0.9908, 0.6212, 0.8492]]}, "structure_after_r2scan": {"lattice_angstrom": [[9.567, 5.524, 0.0], [-9.567, 5.524, 0.0], [0.0, 0.0, 46.381]], "sites_fractional": [["Ga", 0.9961, 0.4912, 0.6035], ["Ga", 0.1641, 0.825, 0.6035], ["Ga", 0.0046, 0.9985, 0.6073], ["Ga", 0.1678, 0.3291, 0.603], ["Ga", 0.3283, 0.663, 0.6056], ["Ga", 0.3356, 0.165, 0.6046], ["Ga", 0.4986, 0.4986, 0.6056], ["Ga", 0.6638, 0.8297, 0.6068], ["Ga", 0.4992, 0.9995, 0.6055], ["Ga", 0.6698, 0.3345, 0.6043], ["Ga", 0.8339, 0.6687, 0.6065], ["Ga", 0.8312, 0.158, 0.6028], ["N", 0.1636, 0.6589, 0.59], ["N", 0.3318, 0.9959, 0.5915], ["N", 0.1678, 0.1626, 0.591], ["N", 0.3331, 0.4988, 0.591], ["N", 0.4982, 0.8321, 0.592], ["N", 0.5012, 0.3335, 0.5914], ["N", 0.6661, 0.6645, 0.5921], ["N", 0.834, 0.9897, 0.5915], ["N", 0.6651, 0.1642, 0.5911], ["N", 0.8354, 0.5038, 0.5911], ["N", 0.9996, 0.832, 0.5916], ["N", 0.9998, 0.3266, 0.5899], ["Ga", 0.1666, 0.6655, 0.5486], ["Ga", 0.3334, 0.9995, 0.5492], ["Ga", 0.1662, 0.1654, 0.549], ["Ga", 0.3337, 0.5004, 0.549], ["Ga", 0.5, 0.8333, 0.5496], ["Ga", 0.5002, 0.3339, 0.5492], ["Ga", 0.667, 0.6667, 0.5497], ["Ga", 0.8337, 0.9974, 0.5495], ["Ga", 0.666, 0.1662, 0.5489], ["Ga", 0.8339, 0.5016, 0.5491], ["Ga", 0.9993, 0.8333, 0.5495], ["Ga", 0.0003, 0.3328, 0.5484], ["N", 0.0, 0.5, 0.5351], ["N", 0.1667, 0.8333, 0.5351], ["N", 0.0, 0.0, 0.5351], ["N", 0.1667, 0.3333, 0.5351], ["N", 0.3333, 0.6667, 0.5351], ["N", 0.3333, 0.1667, 0.5351], ["N", 0.5, 0.5, 0.5351], ["N", 0.6667, 0.8333, 0.5351], ["N", 0.5, 0.0, 0.5351], ["N", 0.6667, 0.3333, 0.5351], ["N", 0.8333, 0.6667, 0.5351], ["N", 0.8333, 0.1667, 0.5351], ["Ga", 0.0, 0.5, 0.4929], ["Ga", 0.1667, 0.8333, 0.4929], ["Ga", 0.0, 0.0, 0.4929], ["Ga", 0.1667, 0.3333, 0.4929], ["Ga", 0.3333, 0.6667, 0.4929], ["Ga", 0.3333, 0.1667, 0.4929], ["Ga", 0.5, 0.5, 0.4929], ["Ga", 0.6667, 0.8333, 0.4929], ["Ga", 0.5, 0.0, 0.4929], ["Ga", 0.6667, 0.3333, 0.4929], ["Ga", 0.8333, 0.6667, 0.4929], ["Ga", 0.8333, 0.1667, 0.4929], ["N", 0.1667, 0.6667, 0.4791], ["N", 0.3333, 1.0, 0.4791], ["N", 0.1667, 0.1667, 0.4791], ["N", 0.3333, 0.5, 0.4791], ["N", 0.5, 0.8333, 0.4791], ["N", 0.5, 0.3333, 0.4791], ["N", 0.6667, 0.6667, 0.4791], ["N", 0.8333, 1.0, 0.4791], ["N", 0.6667, 0.1667, 0.4791], ["N", 0.8333, 0.5, 0.4791], ["N", 0.0, 0.8333, 0.4791], ["N", 1.0, 0.3333, 0.4791], ["Ga", 0.1667, 0.6667, 0.4369], ["Ga", 0.3333, 1.0, 0.4369], ["Ga", 0.1667, 0.1667, 0.4369], ["Ga", 0.3333, 0.5, 0.4369], ["Ga", 0.5, 0.8333, 0.4369], ["Ga", 0.5, 0.3333, 0.4369], ["Ga", 0.6667, 0.6667, 0.4369], ["Ga", 0.8333, 1.0, 0.4369], ["Ga", 0.6667, 0.1667, 0.4369], ["Ga", 0.8333, 0.5, 0.4369], ["Ga", 0.0, 0.8333, 0.4369], ["Ga", 1.0, 0.3333, 0.4369], ["N", 0.0, 0.5, 0.4231], ["N", 0.1667, 0.8333, 0.4231], ["N", 0.0, 0.0, 0.4231], ["N", 0.1667, 0.3333, 0.4231], ["N", 0.3333, 0.6667, 0.4231], ["N", 0.3333, 0.1667, 0.4231], ["N", 0.5, 0.5, 0.4231], ["N", 0.6667, 0.8333, 0.4231], ["N", 0.5, 0.0, 0.4231], ["N", 0.6667, 0.3333, 0.4231], ["N", 0.8333, 0.6667, 0.4231], ["N", 0.8333, 0.1667, 0.4231], ["Ga", 0.0, 0.5, 0.381], ["Ga", 0.1667, 0.8333, 0.381], ["Ga", 0.0, 0.0, 0.381], ["Ga", 0.1667, 0.3333, 0.381], ["Ga", 0.3333, 0.6667, 0.381], ["Ga", 0.3333, 0.1667, 0.381], ["Ga", 0.5, 0.5, 0.381], ["Ga", 0.6667, 0.8333, 0.381], ["Ga", 0.5, 0.0, 0.381], ["Ga", 0.6667, 0.3333, 0.381], ["Ga", 0.8333, 0.6667, 0.381], ["Ga", 0.8333, 0.1667, 0.381], ["N", 0.1667, 0.6667, 0.3672], ["N", 0.3333, 1.0, 0.3672], ["N", 0.1667, 0.1667, 0.3672], ["N", 0.3333, 0.5, 0.3672], ["N", 0.5, 0.8333, 0.3672], ["N", 0.5, 0.3333, 0.3672], ["N", 0.6667, 0.6667, 0.3672], ["N", 0.8333, 1.0, 0.3672], ["N", 0.6667, 0.1667, 0.3672], ["N", 0.8333, 0.5, 0.3672], ["N", 0.0, 0.8333, 0.3672], ["N", 1.0, 0.3333, 0.3672], ["H", 0.3333, 1.0, 0.3452], ["H", 0.1667, 0.1667, 0.3452], ["H", 0.3333, 0.5, 0.3452], ["H", 0.5, 0.8333, 0.3452], ["H", 0.6667, 0.6667, 0.3452], ["H", 0.6667, 0.1667, 0.3452], ["H", 0.8333, 0.5, 0.3452], ["H", 0.0, 0.8333, 0.3452], ["H", 1.0, 0.3333, 0.3452], ["Ga", 0.0059, 0.5012, 0.9977], ["Ga", 0.1664, 0.839, 0.0015], ["Ga", 0.9944, 0.997, 0.0011], ["Ga", 0.177, 0.3294, 0.0003], ["Ga", 0.3349, 0.6776, 0.9979], ["Ga", 0.3255, 0.1806, 0.9997], ["Ga", 0.4967, 0.5068, 0.9994], ["Ga", 0.6663, 0.8364, 0.001], ["Ga", 0.5044, 0.011, 0.0012], ["Ga", 0.6706, 0.3364, 0.0005], ["Ga", 0.834, 0.6668, 0.0005], ["Ga", 0.8363, 0.169, 0.9989], ["N", 0.1685, 0.6724, 0.0133], ["N", 0.3336, 0.0112, 0.0128], ["N", 0.1563, 0.1583, 0.0165], ["N", 0.3319, 0.5082, 0.0134], ["N", 0.5003, 0.8399, 0.0137], ["N", 0.5023, 0.34, 0.0124], ["N", 0.6677, 0.6683, 0.0136], ["N", 0.8319, 0.0003, 0.0145], ["N", 0.6711, 0.1732, 0.0147], ["N", 0.8383, 0.5019, 0.0132], ["N", 0.998, 0.8329, 0.0143], ["N", 0.0081, 0.335, 0.0124], ["Ga", 0.167, 0.6666, 0.0554], ["Ga", 0.3334, 0.0021, 0.0556], ["Ga", 0.1651, 0.1654, 0.0573], ["Ga", 0.3328, 0.5015, 0.0556], ["Ga", 0.4996, 0.8336, 0.0558], ["Ga", 0.5005, 0.3343, 0.0554], ["Ga", 0.6668, 0.6668, 0.0558], ["Ga", 0.8334, 0.0005, 0.0561], ["Ga", 0.6678, 0.1676, 0.0562], ["Ga", 0.8347, 0.5003, 0.0556], ["Ga", 0.9996, 0.8335, 0.0563], ["Ga", 0.0013, 0.3335, 0.0549], ["N", 0.0, 0.5, 0.0698], ["N", 0.1667, 0.8333, 0.0698], ["N", 0.0, 0.0, 0.0698], ["N", 0.1667, 0.3333, 0.0698], ["N", 0.3333, 0.6667, 0.0698], ["N", 0.3333, 0.1667, 0.0698], ["N", 0.5, 0.5, 0.0698], ["N", 0.6667, 0.8333, 0.0698], ["N", 0.5, 0.0, 0.0698], ["N", 0.6667, 0.3333, 0.0698], ["N", 0.8333, 0.6667, 0.0698], ["N", 0.8333, 0.1667, 0.0698], ["Ga", 0.0, 0.5, 0.112], ["Ga", 0.1667, 0.8333, 0.112], ["Ga", 0.0, 0.0, 0.112], ["Ga", 0.1667, 0.3333, 0.112], ["Ga", 0.3333, 0.6667, 0.112], ["Ga", 0.3333, 0.1667, 0.112], ["Ga", 0.5, 0.5, 0.112], ["Ga", 0.6667, 0.8333, 0.112], ["Ga", 0.5, 0.0, 0.112], ["Ga", 0.6667, 0.3333, 0.112], ["Ga", 0.8333, 0.6667, 0.112], ["Ga", 0.8333, 0.1667, 0.112], ["N", 0.1667, 0.6667, 0.1258], ["N", 0.3333, 1.0, 0.1258], ["N", 0.1667, 0.1667, 0.1258], ["N", 0.3333, 0.5, 0.1258], ["N", 0.5, 0.8333, 0.1258], ["N", 0.5, 0.3333, 0.1258], ["N", 0.6667, 0.6667, 0.1258], ["N", 0.8333, 1.0, 0.1258], ["N", 0.6667, 0.1667, 0.1258], ["N", 0.8333, 0.5, 0.1258], ["N", 0.0, 0.8333, 0.1258], ["N", 1.0, 0.3333, 0.1258], ["Ga", 0.1667, 0.6667, 0.168], ["Ga", 0.3333, 1.0, 0.168], ["Ga", 0.1667, 0.1667, 0.168], ["Ga", 0.3333, 0.5, 0.168], ["Ga", 0.5, 0.8333, 0.168], ["Ga", 0.5, 0.3333, 0.168], ["Ga", 0.6667, 0.6667, 0.168], ["Ga", 0.8333, 1.0, 0.168], ["Ga", 0.6667, 0.1667, 0.168], ["Ga", 0.8333, 0.5, 0.168], ["Ga", 0.0, 0.8333, 0.168], ["Ga", 1.0, 0.3333, 0.168], ["N", 0.0, 0.5, 0.1818], ["N", 0.1667, 0.8333, 0.1818], ["N", 0.0, 0.0, 0.1818], ["N", 0.1667, 0.3333, 0.1818], ["N", 0.3333, 0.6667, 0.1818], ["N", 0.3333, 0.1667, 0.1818], ["N", 0.5, 0.5, 0.1818], ["N", 0.6667, 0.8333, 0.1818], ["N", 0.5, 0.0, 0.1818], ["N", 0.6667, 0.3333, 0.1818], ["N", 0.8333, 0.6667, 0.1818], ["N", 0.8333, 0.1667, 0.1818], ["Ga", 0.0, 0.5, 0.224], ["Ga", 0.1667, 0.8333, 0.224], ["Ga", 0.0, 0.0, 0.224], ["Ga", 0.1667, 0.3333, 0.224], ["Ga", 0.3333, 0.6667, 0.224], ["Ga", 0.3333, 0.1667, 0.224], ["Ga", 0.5, 0.5, 0.224], ["Ga", 0.6667, 0.8333, 0.224], ["Ga", 0.5, 0.0, 0.224], ["Ga", 0.6667, 0.3333, 0.224], ["Ga", 0.8333, 0.6667, 0.224], ["Ga", 0.8333, 0.1667, 0.224], ["N", 0.1667, 0.6667, 0.2378], ["N", 0.3333, 1.0, 0.2378], ["N", 0.1667, 0.1667, 0.2378], ["N", 0.3333, 0.5, 0.2378], ["N", 0.5, 0.8333, 0.2378], ["N", 0.5, 0.3333, 0.2378], ["N", 0.6667, 0.6667, 0.2378], ["N", 0.8333, 1.0, 0.2378], ["N", 0.6667, 0.1667, 0.2378], ["N", 0.8333, 0.5, 0.2378], ["N", 0.0, 0.8333, 0.2378], ["N", 1.0, 0.3333, 0.2378], ["H", 0.3333, 1.0, 0.2598], ["H", 0.1667, 0.1667, 0.2598], ["H", 0.3333, 0.5, 0.2598], ["H", 0.5, 0.8333, 0.2598], ["H", 0.6667, 0.6667, 0.2598], ["H", 0.6667, 0.1667, 0.2598], ["H", 0.8333, 0.5, 0.2598], ["H", 0.0, 0.8333, 0.2598], ["H", 1.0, 0.3333, 0.2598], ["Ga", 0.1282, 0.2495, 0.8406], ["O", 0.0866, 0.6901, 0.7591], ["O", 0.4529, 0.8108, 0.7003], ["Ga", 0.7486, 0.4974, 0.9387], ["O", 0.2522, 0.9635, 0.6863], ["O", 0.0432, 0.1892, 0.6936], ["O", 0.6484, 0.5041, 0.6901], ["O", 0.8419, 0.136, 0.6407], ["O", 0.7843, 0.7411, 0.8637], ["Zr", 0.1741, 0.351, 0.7206], ["O", 0.5275, 0.6575, 0.9031], ["O", 0.5129, 0.3257, 0.8092], ["Zr", 0.4033, 0.9833, 0.7748], ["Ga", 0.2104, 0.0485, 0.7169], ["Zr", 0.4163, 0.4027, 0.7812], ["Ga", 0.3194, 0.81, 0.8792], ["O", 0.2965, 0.1653, 0.9227], ["N", 0.9989, 0.6238, 0.6897], ["N", 0.545, 0.4164, 0.7484], ["Ga", 0.5282, 0.1006, 0.8496], ["Ga", 0.2119, 0.6249, 0.7726], ["Zr", 0.2438, 0.0467, 0.8889], ["Zr", 0.8251, 0.89, 0.7314], ["O", 0.0262, 0.3392, 0.8507], ["O", 0.1027, 0.0967, 0.8651], ["O", 0.6915, 0.3375, 0.9598], ["Zr", 0.9622, 0.2739, 0.6679], ["O", 0.7121, 0.2468, 0.842], ["O", 0.4856, 0.9894, 0.6467], ["O", 0.5869, 0.6299, 0.8068], ["O", 0.5714, 0.1041, 0.7517], ["O", 0.2436, 0.9951, 0.7518], ["O", 0.9933, 0.4566, 0.6427], ["Ga", 0.3415, 0.8868, 0.9453], ["O", 0.0345, 0.8626, 0.9035], ["O", 0.1884, 0.3222, 0.6437], ["O", 0.9947, 0.1628, 0.8113], ["Zr", 0.3701, 0.3667, 0.93], ["O", 0.416, 0.1698, 0.8633], ["Ga", 0.4788, 0.8256, 0.6612], ["O", 0.3417, 0.9409, 0.9086], ["N", 0.7961, 0.9592, 0.9055], ["O", 0.831, 0.7006, 0.6476], ["N", 0.3484, 0.7174, 0.9553], ["N", 0.2858, 0.234, 0.7031], ["O", 0.9823, 0.9937, 0.7629], ["O", 0.6779, 0.7502, 0.7014], ["Ga", 0.8561, 0.2099, 0.827], ["O", 0.3944, 0.5675, 0.7634], ["Zr", 0.7793, 0.2092, 0.7419], ["Ga", 0.4861, 0.3521, 0.7098], ["Ga", 0.6792, 0.1701, 0.9432], ["O", 0.2895, 0.6371, 0.8628], ["O", 0.232, 0.2781, 0.7619], ["O", 0.0129, 0.9125, 0.7096], ["O", 0.249, 0.4672, 0.9208], ["O", 0.165, 0.5349, 0.8058], ["Ga", 0.5199, 0.7224, 0.7852], ["O", 0.3907, 0.5073, 0.7009], ["O", 0.491, 0.5184, 0.6455], ["N", 0.8196, 0.1476, 0.9595], ["Zr", 0.0443, 0.8455, 0.7713], ["Ga", 0.1744, 0.5735, 0.9368], ["O", 0.5003, 0.0363, 0.9615], ["O", 0.7853, 0.0423, 0.7284], ["Ga", 0.8235, 0.9958, 0.9445], ["O", 0.1758, 0.5435, 0.7362], ["O", 0.8521, 0.6671, 0.9598], ["Ga", 0.3218, 0.4999, 0.6623], ["Zr", 0.4912, 0.6885, 0.723], ["Ga", 0.0029, 0.6729, 0.8882], ["Ga", 0.4412, 0.338, 0.8476], ["O", 0.1525, 0.6714, 0.9063], ["O", 0.3558, 0.3816, 0.8811], ["O", 0.1683, 0.8577, 0.961], ["O", 0.4849, 0.5373, 0.9605], ["O", 0.7964, 0.0482, 0.8515], ["O", 0.6656, 0.1582, 0.9046], ["Zr", 0.7631, 0.4148, 0.6806], ["Ga", 0.3484, 0.5423, 0.8855], ["O", 0.2244, 0.8865, 0.8598], ["O", 0.1456, 0.4551, 0.6852], ["O", 0.8285, 0.2798, 0.6963], ["O", 0.6984, 0.3536, 0.6426], ["O", 0.2045, 0.8769, 0.7996], ["Zr", 0.8907, 0.9483, 0.8707], ["Ga", 0.098, 0.7885, 0.8307], ["O", 0.8475, 0.7141, 0.7533], ["O", 0.7928, 0.239, 0.7894], ["O", 0.5104, 0.938, 0.8662], ["O", 0.0541, 0.0038, 0.647], ["Ga", 0.1949, 0.1745, 0.6648], ["O", 0.5518, 0.2336, 0.6933], ["Ga", 0.1028, 0.5294, 0.8418], ["O", 0.6417, 0.8013, 0.7554], ["Ga", 0.425, 0.0929, 0.6694], ["O", 0.0204, 0.5031, 0.9587], ["O", 0.3975, 0.7934, 0.7785], ["O", 0.9978, 0.2727, 0.7483], ["Ga", 0.6647, 0.2909, 0.8051], ["O", 0.6658, 0.8327, 0.9608], ["O", 0.8318, 0.4376, 0.7362], ["Ga", 0.0454, 0.1764, 0.7738], ["Ga", 0.6885, 0.0271, 0.8863], ["Zr", 0.0299, 0.8204, 0.6718], ["O", 0.5795, 0.4485, 0.9196], ["O", 0.1327, 0.7748, 0.6417], ["Ga", 0.656, 0.6534, 0.6658], ["O", 0.7711, 0.4921, 0.7954], ["O", 0.6196, 0.487, 0.8557], ["O", 0.8286, 0.582, 0.9045], ["O", 0.3475, 0.1716, 0.6444], ["Ga", 0.7394, 0.5188, 0.7553], ["Ga", 0.508, 0.6976, 0.9424], ["Ga", 0.6624, 0.5879, 0.8897], ["O", 0.9439, 0.7993, 0.8133], ["Ga", 0.024, 0.574, 0.7268], ["O", 0.3005, 0.3387, 0.8245], ["Ga", 0.0039, 0.835, 0.9434], ["Ga", 0.1314, 0.6129, 0.6636], ["N", 0.3142, 0.6583, 0.6472], ["Zr", 0.7519, 0.6216, 0.8238], ["O", 0.9699, 0.9686, 0.9604], ["O", 0.4998, 0.0805, 0.8099], ["O", 0.6278, 0.8048, 0.6466], ["O", 0.2784, 0.2849, 0.9707], ["N", 0.9945, 0.6163, 0.8494]]}, "definitions": "The barrier for holes is the channel's valence edge less the insulator's, and that for electrons is the insulator's conduction edge less the channel's. By our own rule, the glass's valence edge passes over one filled level for every 20 anions, which in oxides usually puts it 0.2 to 0.7 eV under the highest, and with nitrogen can put it further. Its conduction edge passes over up to as many empty levels that are spread over fewer than ten atoms.", "run_times": ["r²SCAN and HSE06 on the channel's crystal (4 atoms): 11 s on 16 vCPUs (Intel Xeon).", "melt, quench and vibrations of the glass with PET-MAD, 6 runs (113 atoms): 1,336 to 2,490 s each on 4 vCPUs (AMD EPYC, Intel Xeon).", "r²SCAN relaxation of the glass in the DFT code, 6 runs (113 atoms): 384 to 1,225 s each on 16 vCPUs (Intel Xeon).", "levels of the glass in the DFT code, once with HSE06 and twice with dielectric-dependent PBE0, 6 runs (113 atoms): 429 to 1,126 s each on 16 vCPUs (Intel Xeon).", "melt and quench of the insulator on the channel with PET-MAD, 10 runs (295 atoms): 810 to 1,778 s each on 16 vCPUs (AMD EPYC, Intel Xeon).", "r²SCAN relaxation of the stack in the DFT code, 10 runs (385 atoms): 361 to 1,089 s each on 16 vCPUs (Intel Xeon)."]}